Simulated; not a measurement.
{"material": "Rh(001) on BaWO₄(001) (scheelite structure)", "family": "metal films on oxides and halides", "design": {"metal": "Rh(001)", "substrate": "BaWO4(001)"}, "interface": "Rh(001) on BaWO₄(001) (scheelite structure)", "metal_structure": "fcc", "model": "A clean film on a clean face, at 0 K. It is strained to a common cell with at least six of its atoms to a layer, and never to a smaller one or a multiple of that, even where the two lattices match, so it usually meets the face at many different sites. The work of adhesion is the work to part them, or twice the metal's surface energy if that is less. The contact angle follows from it by the Young–Dupré equation.", "method": "r²SCAN+rVV10 with PAW at 450 eV, in the DFT code. The learned potential PET-MAD searched for the face's reconstruction and the film's placing, and DFT relaxed the lowest that it found, with the ceramic's lower half held and the film's outer layers rigid. There is no dipole correction. Each material's crystal and surface energy, and an insulator's band edges, were calculated once beforehand, and aren't among this design's timed runs.", "check_against_measurements": {"summary": "The work of adhesion was compared with published wetting, mostly read at second hand (Harding 1970, Ogino 1973, Li 1992, Gladkikh 2015, and others). Nearly all is of liquid drops, whose works were divided by 0.78, the median ratio of the liquids' measured tensions to the calculated surface energies. On 46 pairs, changes were 0.73 J/m² off, against 0.84 for predicting none, but changes of substrate alone were no better than predicting none, and Fe, Co and Ni on silica came out about 1 J/m² too low. So the least change is supported only for a change of metal. A single contact angle, fitted to all pairs, does better, at 0.60. Pairs that reacted in the laboratory were left out, though some are allowed here, such as Ti on MgO. The angle was not scored, and the height and the barrier are unchecked. Three pairs that were found later, on Y₂O₃ and BaTiO₃, were missed by 0.4 to 0.6 J/m², and leave those figures nearly as they are. Only 16 of the listed crystals were compared, so the rest are unchecked, as are films of Sb, Bi and compounds.", "properties": {"work of adhesion": {"bar": "missed, with an error in a change of 0.73 J/m² where at most 0.45 was allowed, and 73% of signs right where 80% were needed", "least_change_taken_as_resolved": "0.8 J/m²"}}, "failed": {"a work of adhesion's change between two substrates": "an error in a change of 0.68 J/m², against a bar of 0.45 and 0.60 for predicting no change"}}, "warnings": ["There is no Hubbard U, and no spin unless the metal is a magnet, so electrons that pass to the oxide's cations are poorly described."], "work_of_adhesion_J_per_m2": 1.02, "work_to_part_J_per_m2": 1.02, "work_to_part_before_sides_relax_J_per_m2": 1.48, "work_to_part_by_PET_MAD_J_per_m2": 0.53, "contact_angle_degrees": 132, "metal_surface_energy_J_per_m2": 3.08, "ceramic_surface_energy_mean_of_both_faces_J_per_m2": 0.58, "first_layer_above_highest_ceramic_atom_angstrom": 1.73, "first_layer_to_nearest_ceramic_atom": {"Rh–O": {"least_angstrom": 2.09, "mean_angstrom": 2.64}, "Rh–Ba": {"least_angstrom": 3.07, "mean_angstrom": 3.69}, "Rh–W": {"least_angstrom": 2.71, "mean_angstrom": 3.66}}, "in_the_top_angstrom_of_a_cell_of_the_bare_face": "2 O and 1 Ba", "area_angstrom2": 63.1, "film_principal_strains": [-0.0119, -0.0119], "angle_as_laid_between_film_shortest_in_plane_bond_and_face_shortest_repeat_degrees": 45.0, "k_mesh": [3, 3, 1], "electron_barrier_with_HSE06_edges_eV": 2.26, "ceramic_HSE06_gap_on_its_mesh_eV": 6.33, "barrier_range_over_the_middle_atoms_eV": 0.53, "barrier_definition": "The bulk's HSE06 conduction edge, lined up on the electrostatic potential at the slab's middle atoms, less the slab's r²SCAN+rVV10 Fermi level. The range is the span of those atoms' line-ups. That span is between single sites of a thin, relaxed slab, and isn't the mean's error. In 173 test designs the innermost atoms alone moved the mean by at most about 0.25 eV.", "bulk_HSE06_and_r2SCAN_edges_seconds_on_16_CPUs": 168, "crystals": ["BaWO₄ is indexed in I41/a, with a = 5.615 Å, c = 12.570 Å, as DFT relaxed it. It started from the Materials Project's entry mp-19048, which PET-MAD relaxed first."], "structure_relaxed_by_PET_MAD": {"cell_angstrom": [[5.615, 5.615, 0.0], [-5.615, 5.615, 0.0], [0.0, 0.0, 30.118]], "elements": ["O", "O", "O", "O", "Ba", "Ba", "W", "W", "O", "O", "O", "O", "O", "O", "O", "O", "Ba", "Ba", "W", "W", "O", "O", "O", "O", "O", "O", "O", "O", "Ba", "Ba", "W", "W", "O", "O", "O", "O", "O", "O", "O", "O", "Ba", "Ba", "W", "W", "O", "O", "O", "O", "Rh", "Rh", "Rh", "Rh", "Rh", "Rh", "Rh", "Rh", "Rh", "Rh", "Rh", "Rh", "Rh", "Rh", "Rh", "Rh", "Rh", "Rh", "Rh", "Rh", "Rh", "Rh", "Rh", "Rh", "Rh", "Rh", "Rh", "Rh", "Rh", "Rh", "Rh", "Rh", "Rh", "Rh", "Rh", "Rh"], "positions_angstrom": [[-0.798, 7.224, 5.5], [-0.798, 1.609, 5.5], [0.796, 4.017, 5.501], [0.796, 9.631, 5.501], [-2.804, 5.615, 6.404], [2.811, 5.615, 6.404], [0.002, 2.81, 6.517], [0.002, 8.425, 6.517], [-1.294, 9.251, 7.463], [-1.294, 3.636, 7.463], [1.304, 1.982, 7.453], [1.304, 7.596, 7.453], [-1.289, 6.356, 8.534], [4.326, 6.356, 8.534], [1.295, 4.875, 8.536], [-4.32, 4.875, 8.536], [-2.807, 8.421, 9.549], [2.808, 8.421, 9.549], [-5.613, 5.614, 9.524], [0.001, 5.614, 9.524], [0.719, 1.291, 10.527], [0.719, 6.906, 10.527], [-0.719, 9.938, 10.527], [-0.719, 4.324, 10.527], [2.098, 4.265, 11.833], [-3.535, 4.338, 11.678], [-2.071, 6.919, 11.716], [3.485, 6.858, 11.963], [-0.05, 2.818, 12.682], [0.024, 8.441, 12.679], [-2.833, 5.631, 12.674], [2.714, 5.553, 12.894], [-4.171, 6.307, 13.656], [1.346, 6.287, 13.752], [3.938, 4.827, 14.012], [-1.603, 4.833, 13.686], [1.484, 3.684, 14.856], [1.207, 8.876, 15.189], [-1.574, 7.666, 14.684], [-1.682, 2.261, 15.553], [-5.392, 5.822, 15.984], [-0.292, 5.531, 15.907], [2.974, 3.086, 15.669], [-3.149, 2.846, 16.369], [3.874, 4.218, 16.748], [-2.753, 4.614, 16.802], [-3.302, 7.52, 16.832], [1.62, 6.981, 17.2], [-1.304, 13.493, 18.942], [0.521, 11.637, 19.045], [-3.22, 15.337, 18.755], [-3.201, 11.611, 18.909], [-1.316, 9.772, 18.851], [-5.136, 13.474, 18.868], [0.499, 15.364, 18.992], [2.352, 13.463, 18.914], [-1.333, 17.221, 19.021], [-1.366, 15.357, 20.825], [0.544, 13.499, 20.848], [2.403, 11.628, 20.842], [-3.214, 13.516, 20.778], [-1.371, 11.612, 20.807], [0.536, 9.727, 20.756], [-5.086, 11.624, 20.827], [-3.201, 9.76, 20.768], [-1.328, 7.901, 20.767], [-1.344, 13.494, 22.724], [0.528, 11.622, 22.724], [-3.216, 15.365, 22.724], [-3.216, 11.622, 22.724], [-1.344, 9.75, 22.724], [-5.087, 13.494, 22.724], [0.528, 15.365, 22.724], [2.399, 13.494, 22.724], [-1.344, 17.237, 22.724], [-1.344, 15.365, 24.618], [0.528, 13.493, 24.618], [2.399, 11.622, 24.618], [-3.216, 13.493, 24.618], [-1.344, 11.622, 24.618], [0.528, 9.75, 24.618], [-5.087, 11.622, 24.618], [-3.216, 9.75, 24.618], [-1.344, 7.879, 24.618]]}, "structure_relaxed_by_DFT": {"cell_angstrom": [[5.615, 5.615, 0.0], [-5.615, 5.615, 0.0], [0.0, 0.0, 30.118]], "elements": ["O", "O", "O", "O", "Ba", "Ba", "W", "W", "O", "O", "O", "O", "O", "O", "O", "O", "Ba", "Ba", "W", "W", "O", "O", "O", "O", "O", "O", "O", "O", "Ba", "Ba", "W", "W", "O", "O", "O", "O", "O", "O", "O", "O", "Ba", "Ba", "W", "W", "O", "O", "O", "O", "Rh", "Rh", "Rh", "Rh", "Rh", "Rh", "Rh", "Rh", "Rh", "Rh", "Rh", "Rh", "Rh", "Rh", "Rh", "Rh", "Rh", "Rh", "Rh", "Rh", "Rh", "Rh", "Rh", "Rh", "Rh", "Rh", "Rh", "Rh", "Rh", "Rh", "Rh", "Rh", "Rh", "Rh", "Rh", "Rh"], "positions_angstrom": [[-0.798, 7.224, 5.5], [-0.798, 1.609, 5.5], [0.796, 4.017, 5.501], [0.796, 9.631, 5.501], [-2.804, 5.615, 6.404], [2.811, 5.615, 6.404], [0.002, 2.81, 6.517], [0.002, 8.425, 6.517], [-1.294, 9.251, 7.463], [-1.294, 3.636, 7.463], [1.304, 1.982, 7.453], [1.304, 7.596, 7.453], [-1.289, 6.356, 8.534], [4.326, 6.356, 8.534], [1.295, 4.875, 8.536], [-4.32, 4.875, 8.536], [-2.807, 8.421, 9.549], [2.808, 8.421, 9.549], [-5.613, 5.614, 9.524], [0.001, 5.614, 9.524], [0.719, 1.291, 10.527], [0.719, 6.906, 10.527], [-0.719, 9.938, 10.527], [-0.719, 4.324, 10.527], [2.076, 4.283, 11.763], [-3.528, 4.372, 11.636], [-2.05, 6.936, 11.663], [3.469, 6.896, 11.828], [-0.069, 2.826, 12.721], [0.04, 8.475, 12.704], [-2.818, 5.661, 12.639], [2.722, 5.591, 12.793], [-4.15, 6.34, 13.621], [1.382, 6.317, 13.704], [3.994, 4.913, 13.866], [-1.589, 4.87, 13.651], [1.507, 3.696, 14.805], [1.202, 8.931, 15.13], [-1.586, 7.692, 14.627], [-1.667, 2.27, 15.407], [-5.415, 5.842, 15.926], [-0.245, 5.566, 15.873], [2.952, 3.054, 15.658], [-3.111, 2.874, 16.268], [3.865, 4.247, 16.652], [-2.692, 4.619, 16.73], [-3.331, 7.441, 16.758], [1.647, 7.031, 17.122], [-1.322, 13.482, 18.889], [0.517, 11.609, 18.979], [-3.2, 15.326, 18.689], [-3.193, 11.578, 18.819], [-1.349, 9.728, 18.771], [-5.141, 13.486, 18.78], [0.512, 15.331, 18.917], [2.353, 13.449, 18.832], [-1.332, 17.208, 18.95], [-1.358, 15.342, 20.755], [0.537, 13.474, 20.773], [2.4, 11.6, 20.765], [-3.215, 13.501, 20.713], [-1.368, 11.594, 20.735], [0.544, 9.71, 20.704], [-5.082, 11.609, 20.738], [-3.209, 9.74, 20.71], [-1.33, 7.876, 20.706], [-1.344, 13.475, 22.654], [0.528, 11.603, 22.654], [-3.216, 15.346, 22.654], [-3.216, 11.603, 22.654], [-1.344, 9.732, 22.654], [-5.087, 13.475, 22.654], [0.528, 15.346, 22.654], [2.399, 13.475, 22.654], [-1.344, 17.218, 22.654], [-1.344, 15.346, 24.548], [0.528, 13.475, 24.548], [2.399, 11.603, 24.548], [-3.216, 13.475, 24.548], [-1.344, 11.603, 24.548], [0.528, 9.732, 24.548], [-5.087, 11.603, 24.548], [-3.216, 9.732, 24.548], [-1.344, 7.86, 24.548]]}, "notes_on_the_results": {"warnings": ["The ceramic's highest atom, from which the height is taken, is one O that stands 0.41 Å higher than the top of the bare face. It needn't have risen alone."]}, "run_times": ["search of a film's placings with PET-MAD (84 atoms): 108 s on 16 vCPUs (AMD EPYC).", "r²SCAN+rVV10 relaxation of a slab, 5 runs (36 to 84 atoms): 15 to 171 s each on 16 vCPUs (AMD EPYC, Intel Xeon).", "r²SCAN+rVV10 levels of a slab (84 atoms): 38 s on 16 vCPUs (AMD EPYC)."]}